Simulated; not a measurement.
{"formula": "La2AgSn", "space_group": "Fm-3m", "property": "magnetic ground state among collinear orders", "method": {"name": "r²SCAN", "program": "dft", "known_error": "On metals with no moment on V to Ni or in an f shell in our tests, it told rightly whether a magnet has a net moment or is an antiferromagnet in 4 of 7, gave moments to 7 of 18 that have no magnetic order, and made weak magnets' moments several times too large. Its competing phases and elements may have used any of our builds. Put on one zero, their energies agreed within 0.13 meV per atom in nine of ten, but about one magnetic run in fifty ended in another state."}, "notes": ["The moments are spins alone, and a site's is that within a sphere whose radius is about 0.4 of its atom's shortest bond.", "The values with spin–orbit coupling rest on a further run, with no atom moved and the spins started along c. All the others leave it out.", "The polarisation is averaged over about 0.1 eV."], "caution": "Some of these results are doubtful; see the notes after them.", "values": {"magnetic_order": "ferromagnetic", "kind_of_order_is_decided_in_this_method": true, "net_moment_μB_per_formula_unit": 0.96, "magnetisation_T": 0.094, "site_moments_μB": {"La": 0.24, "Ag": 0.05, "Sn": -0.08}, "spin_polarisation_at_fermi_level_percent": 28, "with_spin_orbit": {"sizes_of_spin_moments_μB": {"La": 0.23}, "net_spin_moment_μB_per_formula_unit": 0.96}, "without_it_on_the_same_k_points": {"sizes_of_spin_moments_μB": {"La": 0.24}, "net_spin_moment_μB_per_formula_unit": 0.96}, "list_of_orders": [{"order": "parallel spins", "energy_meV_per_magnetic_atom": 0}, {"order": "no moments", "energy_meV_per_magnetic_atom": 21}]}, "structure": {"cell": {"a": 7.796}, "sites": [["La", "8c", 0.25, 0.25, 0.25], ["Ag", "4a", 0, 0, 0], ["Sn", "4b", 0.5, 0.5, 0.5]], "relaxed_in": "r²SCAN", "starting_structure": "a calculated one from the Materials Project"}, "ground_state": {"method": "r²SCAN", "program": "dft", "energy_above_hull_meV_per_atom": 56}, "notes_on_the_results": {"notes": ["By their coarse meshes of k-points, the list's energies can be several meV off.", "DFT often gives a metal weak moments that the real one lacks, so this one's may not be real.", "This is the lowest state found from seven collinear starts. The list's distances and energies, per La, are from rougher runs with fewer k-points, on the structure relaxed from parallel spins. With the two compared states relaxed and with the full k-points, the best other state lies 21 meV per La higher."]}}